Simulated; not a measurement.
{"formula": "Ag2SbPS4", "space_group": "Cm", "property": "effective masses", "method": {"name": "r²SCAN without spin–orbit coupling or phonons, as the bare bands' conductivity masses, averaged over each edge's carriers at 300 K", "program": "The DFT code and BoltzTraP2 26.3.1", "known_error": "In our tests against HSE06 with spin–orbit coupling, r²SCAN's mean masses were 8% off for the electrons of 12 semiconductors and 13% off for the holes of nine, which were mostly too light."}, "notes": ["A carrier's mass is the harmonic mean over directions.", "The distance to the next band is the least at one k-point, among the states within 0.1 eV of the edge.", "Spin–orbit coupling on its heavy atoms can change the masses markedly.", "Coordinates of k are in the reciprocal axes of the conventional cell.", "The remaining notes are on the crystal's structure and ground state.", "r²SCAN puts Cu's and Ag's filled d levels too high, so such a compound's gap is typically 0.6 to 1.1 eV too narrow, and can close."], "caution": "The crystal's structure or ground state is in some doubt; see the notes after the results.", "values": {"electron_mass_mₑ": 1.4, "electron_masses_by_direction_mₑ": {"along b": 0.77, "at 11° from a": 1.6, "at 11° from the normal to the ab plane": 3.8}, "electron_density_of_states_mass_mₑ": 1.9, "effective_density_of_conduction_states_at_300_K_per_cm3": 6.8e+19, "conduction_bottom_at": "near k = (0.92, 0, −0.65)", "distance_to_the_next_conduction_band_eV": 0.42, "hole_mass_mₑ": 1.4, "hole_masses_by_direction_mₑ": {"at 12° from the normal to the ab plane": 0.71, "at 12° from a": 2.1, "along b": 3.5}, "hole_density_of_states_mass_mₑ": 2.6, "effective_density_of_valence_states_at_300_K_per_cm3": 1.1e+20, "valence_top_at": "near k = (1, 0.2, 0)", "distance_to_the_next_valence_band_eV": 0.13}, "structure": {"cell": {"a": 11.974, "b": 7.277, "c": 9.478, "beta": 115.66}, "sites": [["Ag", "2a", 0, 0, 0], ["Ag", "2a", 0.5009, 0, 0.2618], ["Ag", "4b", 0.2141, 0.2974, 0.0863], ["Sb", "4b", 0.342, 0.2543, 0.6052], ["P", "2a", 0.0246, 0, 0.4116], ["P", "2a", 0.4226, 0, 0.9829], ["S", "2a", 0.1238, 0, 0.2771], ["S", "2a", 0.5519, 0, 0.8869], ["S", "2a", 0.6827, 0, 0.5262], ["S", "2a", 0.9996, 0, 0.7329], ["S", "4b", 0.3139, 0.2325, 0.8827], ["S", "4b", 0.3964, 0.2749, 0.3448]], "relaxed_in": "r²SCAN", "starting_structure": "a calculated one from the Alexandria database"}, "ground_state": {"method": "r²SCAN", "program": "dft", "energy_above_hull_meV_per_atom": 71, "magnetic_order": "none"}, "notes_on_the_results": {"notes": ["The remaining notes are on the crystal's structure and ground state.", "Started from a learned potential's guess instead, DFT relaxes the crystal into another form, with space group Cm and 23.04 Å³ per atom, which is 4 meV per atom lower."]}, "run_times": {"this_property": ["r²SCAN single point with band energies, 5 runs (16 atoms, 30 k-points): from 11 s (bands at 44 k-points) to 67 s (bands at 320 k-points) on 16 vCPUs (AMD EPYC), summing to 3.5 min.", "r²SCAN single point with band energies, 2 runs (16 atoms, 30 k-points): 14 s (bands at 2 k-points) and 21 s (bands at 20 k-points) on 4 vCPUs (AMD EPYC).", "BoltzTraP2, band interpolation and Boltzmann transport (16 atoms, 5 bands, 563 irreducible k-points): 22 s on 4 vCPUs (AMD EPYC).", "Together these used 60 vCPU-minutes."]}}